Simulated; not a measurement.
{"formula": "CuScO2", "space_group": "R-3m", "property": "point defect", "of": {"defect": "Mg on Cu's site"}, "method": {"name": "r²SCAN supercell at one k-point, searched from several starting structures in PBEsol, corrected for its size, and set against HSE06's band edges", "program": "VASP 6.6.1, with our DFT code for the band edges and the permittivity, and pydefect 0.10.1 for the correction", "known_error": "Twenty donors' levels were 0.15 eV from measured ones on average, but the seven deeper than 0.1 eV were 0.4 off and the worst 1.4; formation energies were 0.5 eV off for Schottky and Frenkel pairs, nearly all in halides, and a like calculation of neutral oxygen vacancies was 0.8 eV off."}, "notes": ["Charges from +1 to −1 were calculated, in a supercell of 60 atoms whose images lie 9.6 Å apart. There, at one mean-value k-point, away from Γ, VASP relaxed seven defect structures with PBEsol, and then, with r²SCAN, the best at each charge that the defect held. A relaxation stops, often at its first step in the second functional, once it is predicted to gain under 4 meV more in the first or 8 meV in the second, and that gain is counted. One that runs out of steps may have up to 50 meV left. The size correction (after Kumagai and Oba) uses a static permittivity of 8.0 to 14.8 by axis.", "O₂ is taken as no richer than at 1000 K and 1 bar, and all else is at 0 K.", "The remaining notes are on the crystal's structure and ground state.", "r²SCAN binds monovalent Cu in oxides too weakly against divalent Cu and the metal, by about 0.1 eV for each Cu atom in our test against measurement. So it makes Cu₂O unstable against CuO and Cu, though the real one is stable.", "r²SCAN puts Cu's and Ag's filled d levels too high, so such a compound's gap is typically 0.8 to 1.5 eV too narrow, and can close."], "caution": "Some of these results are doubtful; see the notes after them.", "structure": {"cell": {"a": 3.216, "c": 17.031}, "sites": [["Cu", "3a", 0, 0, 0], ["Sc", "3b", 0, 0, 0.5], ["O", "6c", 0, 0, 0.107]], "relaxed_in": "r²SCAN", "starting_structure": "a measured one from the Crystallography Open Database"}, "values": {"host_band_gap_eV": 3.6, "stable_charges": [1, 0, -1], "transition_levels": [{"charges": "+1/0", "above_valence_band_eV": 2.58, "below_conduction_band_eV": 1.02}, {"charges": "0/-1", "above_valence_band_eV": 2.82, "below_conduction_band_eV": 0.78}], "formation_energy_with_fermi_level_at_valence_band_top_eV": {"+1": 1.01, "0": 3.59, "-1": 6.41}, "formation_energy_with_fermi_level_in_mid_gap_eV": 2.81, "growth_for_these_energies": {"favours_the_defect": "most", "chemical_potentials_from_elements_at_0_K_eV": {"Mg": -4.4, "Cu": 0.0}, "in_equilibrium_with": ["the phases into which the crystal would decompose, in its place", "elemental Cu", "solid Sc₂O₃ from the Materials Project", "solid MgO from the Materials Project"]}, "unpaired_electrons": {"+1": 0, "0": 1, "-1": 0}, "capture_of_a_carrier": {"charge_before": 0, "captures": "hole", "zero_phonon_line_eV": 2.58, "relaxation_energy_eV": 0.41, "mean_phonon_energy_meV": 64, "huang_rhys_factor": 6.5, "classical_barrier_to_nonradiative_capture_eV": 2.84, "emission_peak_if_radiative_eV": 2.16, "emission_width_at_300_K_eV": 0.42}}, "ground_state": {"method": "r²SCAN", "program": "our DFT code", "energy_above_hull_meV_per_atom": 12, "magnetic_order": "none"}, "notes_on_the_results": {"notes": ["Aligned by the mean electrostatic potential, HSE06's valence-band top lies 0.71 eV below r²SCAN's, and its conduction-band bottom 0.38 eV above r²SCAN's, whose gap is 2.51 eV with the supercell's settings. Unless it is said below, a deep level stays put while those edges move, so its depth changes by that edge's shift.", "At a charge of +1, it has 2 O at 1.87 Å, where Cu had 2 O at 1.82 Å. At a charge of 0, with one unpaired electron and 41% of the atoms' spin on two Cu and one Mg, it has 2 O at 1.90 Å, where Cu had 2 O at 1.82 Å, and lies 0.3 Å off the site. At a charge of −1, it has 2 O at 1.91 Å, where Cu had 2 O at 1.82 Å.", "These energies put the crystal 12 meV per atom above its competing phases of other formulas, which is within the functional's error, so it is taken as level with them, which narrows the chemical potentials' range or fixes them.", "At a charge of 0 the defect can capture a hole from the valence-band top, which frees 2.58 eV. The atoms then move, by 2.4 amu^½ Å in mass-weighted distance, and give 0.41 eV to phonons, so the emission peaks at 2.16 eV. Of that relaxation, 0.21 eV is the correction for the cell's size, mostly for the ions' polarisation beyond it. The motion and its forces are only those within the cell. By the forces that set off that motion, the phonons' mean energy is 64 meV, and so the Huang–Rhys factor is 6.5. That makes the band 0.38 eV wide at half its height in the cold, and 0.42 eV at 300 K. The two states' parabolas cross 2.8 eV up, which is the classical barrier to capture without light. Any error in HSE06's gap passes into these energies. Stiff modes rule the phonons' mean energy, so the Huang–Rhys factor is a lower bound. In our tests in GaN, this method's emission peaks were 0.15 to 0.9 eV too low.", "Only the nearest neighbours are listed, so longer bonds may be left out. HSE06 often makes so wide a gap too narrow, by a few tenths of an eV or, in the widest, by over 2 eV, so levels may lie further from one edge or both than is given, and one just inside the true gap may be missed. The edges' error also passes into the formation energies of charged states, and of those with a shallow or localised carrier."]}, "run_times": {"this_property": ["Our DFT code, r²SCAN single point (4 atoms, 196 k-points): 3 s on 4 vCPUs (AMD EPYC).", "Our DFT code, HSE06 single point with band energies, 2 runs (4 atoms, 196 k-points): 7 s (bands at 1 k-point) and 23 s (bands at 3 k-points) on 16 vCPUs (AMD EPYC).", "Our DFT code, r²SCAN single point with band energies (4 atoms, 432 k-points, bands at 4 k-points): 3 s on 4 vCPUs (AMD EPYC).", "Our DFT code, r²SCAN DFPT Γ-point phonons, permittivity and Born charges with their ground state (4 atoms, 338 k-points, further k-points of its own for the field's response): 13 s on 4 vCPUs (AMD EPYC).", "pydefect, finite-size charge corrections, 8 runs: 2 to 3 s each on 4 vCPUs (AMD EPYC), summing to 18 s.", "Its runs, timed or not, include those on the perfect crystal, and any on an element, but not those behind its hull of competing phases."]}}